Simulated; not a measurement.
{"formula": "MgHg2CdTe4", "space_group": "I-42m", "property": "lattice thermal conductivity", "of": {"temperature_K": 600}, "method": {"name": "the phonons' Boltzmann equation with three-phonon, four-phonon and isotope scattering, and wave-like tunnelling between branches, on forces from r²SCAN+rVV10", "program": "The DFT code, phono3py 4.13 and FourPhonon 1.3, with our own scripts for the force constants", "known_error": "In our tests near 300 K, some in PBEsol, crystals that were too anharmonic for this method or had imaginary modes came out at 0.3 to 4 times the measured value."}, "notes": ["Mg and Hg are ordered here on sites with like surroundings, over which a real sample may mix them at random. The conductivity is the ordered model's. Scattering by disorder is left out, so the disordered alloy's may be several times lower, above all where it mixes unlike masses.", "Wavevectors q are in the reciprocal axes of the conventional cell.", "The values leave out spin–orbit coupling.", "The remaining notes are on the crystal's structure and ground state.", "The ground state's two gaps alone don't show whether spin–orbit coupling has inverted the bands.", "Without spin–orbit coupling, a narrow gap in r²SCAN+rVV10 of a compound of Sb, Te, Hg or Tl can be too wide as well as too narrow.", "With spin–orbit coupling a gap in r²SCAN+rVV10 is usually too narrow, unless the bands are inverted, so it needn't be nearer the real one than the gap without."], "caution": "Some of these results are doubtful; see the notes after them.", "values": {"conductivity_W_per_m_K": null}, "structure": {"cell": {"a": 6.513, "c": 12.954}, "sites": [["Mg", "2a", 0, 0, 0], ["Hg", "4d", 0, 0.5, 0.25], ["Cd", "2b", 0, 0, 0.5], ["Te", "8i", 0.2475, 0.2475, 0.1231]], "relaxed_in": "r²SCAN+rVV10", "starting_structure": "a calculated one from the Alexandria database"}, "ground_state": {"method": "r²SCAN+rVV10", "program": "dft", "energy_above_hull_meV_per_atom": 11, "magnetic_order": "none"}, "notes_on_the_results": {"notes": ["The conductivity isn't settled, since in displacements as large as thermal motion's at 600 K the cubic forces are 37.1% of the harmonic ones, and we trust force constants of the lattice at rest only up to 30%. The fitted force constants give no imaginary phonon.", "Its phonons' widths are on average 15.9% of their frequencies, counting none as over 100%, where we trust this perturbation theory only up to 8%. Without four-phonon scattering, whose calculated rates are unsure once they are so high, the mean width would be 8.8%. The solution itself came to 0.35 W/(m K), as a mean over directions. That and the figures below may be far off, and count as no values. In our tests, crystals that were too anharmonic mostly came out at 0.4 to 0.9 times their measured conductivities, but CuI at 4 times. The force constants were fitted to the forces in 140 randomly displaced supercells, with Born charges found by perturbation theory with r²SCAN.", "By direction, the solution came to 0.39 W/(m K) in the plane of a and b, and 0.29 along c.", "The heat capacity is 1.20 MJ/(m³ K). In displacements as large as classical thermal motion's, the cubic forces are 37% of the harmonic ones. The strongest bonds set that figure, which says little of a loosely held atom. Over all the modes, most of which carry little heat, the phonons' widths are on average 15.9% of their frequencies, and would be 8.8% without four-phonon scattering. Four-phonon collisions make 49% of the scattering of those that carry the heat.", "Half of the heat is carried by phonons below 19 cm⁻¹, and nine tenths below 66, in a spectrum that reaches 260 and whose widest gap runs from 153 to 244. Half is carried by free paths of over 3.5 nm, in modes that hold 1.1% of the heat capacity. Half is carried by phonons that are faster than 1.3 km/s, and half by those that live longer than 3.0 ps. These medians follow whichever modes still carry the heat, so more scattering can raise them.", "By frequency, in steps of 10 cm⁻¹ from zero, the shares of the heat are 26, 25, 11, 6, 12, 6, 8 and 3%, with 4% above 80. By branch, counted from the lowest at each wavevector, the first 6 carry 24, 23, 12, 2, 2 and 2%, and the other 18 together 35%.", "These are the 8 modes with the largest shares of the heat on this mesh of 1,210 wavevectors, each with its number of equivalent wavevectors, its frequency, speed and lifetime, and their joint share: branch 2 at q = (1/11, 0, 0), ×4, 7 cm⁻¹, 1.6 km/s, 80 ps, 7.6%; branch 1 at q = (1/11, 0, 0), ×4, 7 cm⁻¹, 1.4 km/s, 82 ps, 6.2%; branch 3 at q = (0, 0, 1/5), ×2, 15 cm⁻¹, 2.8 km/s, 24 ps, 4.2%; branch 1 at q = (1/11, 0, 1/5), ×8, 7 cm⁻¹, 1.0 km/s, 47 ps, 3.5%; branch 3 at q = (1/11, 0, 0), ×4, 13 cm⁻¹, 2.7 km/s, 7.1 ps, 2.0%; branch 1 at q = (1/11, 1/11, 0), ×4, 7 cm⁻¹, 0.96 km/s, 59 ps, 1.9%; branch 2 at q = (1/11, 0, 1/5), ×8, 12 cm⁻¹, 1.5 km/s, 11 ps, 1.9%; branch 1 at q = (0, 0, 1/5), ×2, 8 cm⁻¹, 1.4 km/s, 39 ps, 1.8%. The modes nearest Γ also stand for the longer waves that the mesh misses, so their shares, and those of the lowest frequencies, depend on the mesh. The four-phonon rates are sampled at random, so the lifetime and share of a mode that is scattered mostly that way can be far off.", "It would be 89% higher without four-phonon scattering, the same with one isotope of each element, and the same by relaxation times, which treat every collision as resisting the flow. Tunnelling between modes gives 37% of it, or 0.13 W/(m K), which is left out of the shares of the heat above. Our own correction for the longest sound waves, which phono3py's mesh samples poorly, gives 9% of the conductivity. In grains of 100 nm, whose walls scatter every phonon, it is 0.31 W/(m K), or 89% as much. Of the heat in those grains, tunnelling aside, half is carried below 25 cm⁻¹ and nine tenths below 69, and the lowest three branches carry 51%. With the bulk crystal's tunnelling, the conductivity within such a grain is 0.34 W/(m K) along a, 0.34 along b and 0.25 along c. Tunnelling isn't calculated again for the mean values without four-phonon scattering, with one isotope of each element and in grains, but is held at 0.13 W/(m K).", "By the fitted force constants, the lowest optical mode at Γ is 21 cm⁻¹, moving the atoms mostly along c, with 82% of its kinetic energy on Hg and 18% on Te; and the lowest mode of the waves that double the cell, at the zone-boundary point q = (0, 0, 1), is 11 cm⁻¹, with 78% of its kinetic energy on Hg and 22% on Te. Under 40 cm⁻¹ the fit can be off by tens of cm⁻¹, and can hide a weak instability.", "At 600 K its phonons are strongly damped. Heat then also shifts their frequencies, which is left out, and can change the value by a third or more.", "A separate calculation of its harmonic spectrum, by frozen waves, found no imaginary mode at its own wavevectors."]}, "run_times": {"this_property": ["Drawing of randomly displaced supercells: 1 s on 4 vCPUs (AMD EPYC).", "r²SCAN+rVV10 single point, 110 runs: from 9 s (32 atoms, 2×2×2 k-mesh) to 26 s (40 atoms, 12 k-points) on 16 vCPUs (AMD EPYC), summing to 27 min.", "r²SCAN+rVV10 single point, 34 runs: from 20 s (24 atoms, 6 k-points) to 27 s (24 atoms, 2×2×2 k-mesh) on 4 vCPUs (AMD EPYC), summing to 13 min.", "r²SCAN DFPT permittivity and Born charges with their ground state (8 atoms, 147 k-points, further k-points of its own for the field's response): 44 s on 16 vCPUs (AMD EPYC).", "phono3py and FourPhonon, phonon Boltzmann transport with three-phonon scattering and randomly sampled four-phonon processes, after a fit of force constants to given forces (8 atoms, 1,210 three-phonon q-points): 2.0 min on 16 vCPUs (AMD EPYC).", "Together these used 8.8 vCPU-hours."]}}